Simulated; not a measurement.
{"formula": "LiLaSbH", "space_group": "P4/nmm", "property": "spin–orbit splittings at the band edges", "method": {"name": "r²SCAN with spin–orbit coupling", "program": "dft", "known_error": "In our tests on 11 semiconductors with no atom heavier than tellurium, r²SCAN's split-off energies were typically 5% under the measured ones (in Carrier and Wei, arXiv:cond-mat/0403409), while its gaps are usually too narrow, and its spin splittings have had only one test against measurement (Sakano et al., arXiv:1205.3005)."}, "notes": ["The bands, and so the gap, were made self-consistent with spin–orbit coupling, with no atom moved.", "The crystal has an inversion, which with time reversal keeps every level twofold, so no band's spins are split."], "caution": "Some of these results are doubtful; see the notes after them.", "values": {"r²SCAN_gap_without_the_coupling_eV": 0.4, "r²SCAN_gap_with_the_coupling_eV": 0.33, "valence_top_at": "Z", "conduction_bottom_at": "Γ", "valence_spin_splitting_meV": 0, "valence_spin_splitting_coefficient_α_eV_Å": 0, "conduction_spin_splitting_meV": 0, "conduction_spin_splitting_coefficient_α_eV_Å": 0}, "structure": {"origin_choice": 2, "cell": {"a": 4.385, "c": 8.389}, "sites": [["Li", "2a", 0.75, 0.25, 0], ["La", "2c", 0.25, 0.25, 0.3627], ["Sb", "2c", 0.25, 0.25, 0.7909], ["H", "2b", 0.75, 0.25, 0.5]], "relaxed_in": "r²SCAN", "starting_structure": "a calculated one from the Alexandria database"}, "ground_state": {"method": "r²SCAN", "program": "dft", "energy_above_hull_meV_per_atom": 21, "magnetic_order": "none"}, "notes_on_the_results": {"notes": ["Without the coupling, the valence edge at Z has three levels within 543 meV. With it, the second pair of levels there lies 416 meV lower than the first, and the third 912 meV lower. The closest fit to one threefold level has a split-off energy of 590 meV. That doesn't count as a value, since levels so far apart may be unrelated, and fit by chance.", "Without the coupling, the conduction edge isn't a threefold level that lies clear of the other bands, so it gets no split-off energy.", "The remaining notes are on the crystal's structure and ground state.", "The crystal lies 21 meV per atom above another structure of this formula, one from our own calculations in space group P-6m2.", "In r²SCAN, a gap as narrow as this crystal's is often half the real one, or less."]}, "run_times": {"this_property": ["r²SCAN+SOC single point with band energies (8 atoms, 100 k-points, with a search for the band edges over many further k-points): 17 s on 16 vCPUs (Intel Xeon)."]}}